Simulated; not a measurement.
{"series": "A molecule breaks one of a surface atom's bonds (the etchant: HBr; the proton's relay: none; the surface: Ge(111), with one H on each top Ge atom; the site: 1; the bond: to *Ge (a back bond); the atom's bonds to the solid: 3)", "what_changes": "the atom's end groups", "about": "These values are gathered from the members' own records, and the series may have further members that aren't given here. A pair of members is compared in the methods that have both. The methods disagree on it if two put it in opposite orders, each by more than any stated margin, and it's otherwise too close to tell if one is within that margin. Signs are counted likewise. A percentage is null where the mean size is within the margin. Agreement between methods doesn't show that they're right.", "quantities": [{"quantity": "the barrier from the lowest earlier minimum on the surface to the saddle, in eV", "methods_and_checks": ["Plane-wave PAW DFT on slabs in VASP 6.6.1, with no zero-point terms. A learned potential proposed the structures, r²SCAN+rVV10 converged them, and any other method is a single point on those. Where 17 saddles from the same search were set against experiments, mostly for small molecules on silicon and metals, r²SCAN+rVV10's energy from the gas was off by 0.38 eV on average (70% of their mean size), and too low in 16. Against seven measured activation energies of eliminations from silanes, halodisilanes and germanes in the gas, r²SCAN+rVV10 with zero-point terms was off by 0.18 eV on average (8%), and missed our mark on the changes between like reactions (0.28 eV off, or about 100% of their mean size). On those molecules ωB97M-V (7%) and CCSD(T) (5%) met our marks. The highest step of one atom's removal didn't predict the measured activation energies of eight whole etches of Si and SiO₂, and missed our mark. Three of those, all by halogens or their atoms, had a stage for which no path to a stable product was found, and the other five were off by 0.8 eV on average (about 80%). These checks, and any counts of repeated searches, are from calculations in our DFT code, another code. The quickest 26 of 28 steps that were searched afresh in both codes had the same sort of outcome, though in one a search found only a part of the path. Their r²SCAN+rVV10 barriers and other energies differed by a mean 0.018 eV (under 2%), and by at most 0.05 eV but for two reaction energies (0.13 and 0.28 eV), whose searches probably found different products. The other 2 weren't compared. RPBE has no dispersion term, so can put a state that dispersion binds, as it does a large adsorbed molecule, far too high. The methods' agreement is therefore also counted without it. A value “on a cluster” is a hybrid's on the slab, corrected to the named method on a cluster that is cut from it, and so isn't independent of that hybrid's."], "members": [{"member": "Br", "r²SCAN+rVV10": 1.93, "HSE06-D3(BJ)": 2.03, "rev-vdW-DF2": 1.78, "RPBE": 2.21, "ωB97M-V on a cluster": 2.15}, {"member": "H", "r²SCAN+rVV10": 1.57, "HSE06-D3(BJ)": 1.67, "rev-vdW-DF2": 1.45, "RPBE": 1.79, "ωB97M-V on a cluster": 1.78}], "agreement": {"margin": 0.03, "all methods but RPBE and ωB97M-V on a cluster": {"on_each_member's_sign": {"agree": 2, "disagree": 0}, "on_each_pair's_order": {"agree": 1, "disagree": 0}}, "all methods": {"on_each_member's_sign": {"agree": 2, "disagree": 0}, "on_each_pair's_order": {"agree": 1, "disagree": 0}}, "HSE06-D3(BJ) against r²SCAN+rVV10": {"on_each_member's_sign": {"agree": 2, "disagree": 0}, "on_each_pair's_order": {"agree": 1, "disagree": 0}, "mean_difference": 0.1, "mean_absolute_difference_as_percent_of_the_mean_size": 5.7, "mean_absolute_difference_in_changes_between_members_as_percent_of_their_mean_size": 0.0}, "rev-vdW-DF2 against r²SCAN+rVV10": {"on_each_member's_sign": {"agree": 2, "disagree": 0}, "on_each_pair's_order": {"agree": 1, "disagree": 0}, "mean_difference": -0.135, "mean_absolute_difference_as_percent_of_the_mean_size": 7.7, "mean_absolute_difference_in_changes_between_members_as_percent_of_their_mean_size": 8.3}, "RPBE against r²SCAN+rVV10": {"on_each_member's_sign": {"agree": 2, "disagree": 0}, "on_each_pair's_order": {"agree": 1, "disagree": 0}, "mean_difference": 0.25, "mean_absolute_difference_as_percent_of_the_mean_size": 14.3, "mean_absolute_difference_in_changes_between_members_as_percent_of_their_mean_size": 16.7}, "ωB97M-V on a cluster against r²SCAN+rVV10": {"on_each_member's_sign": {"agree": 2, "disagree": 0}, "on_each_pair's_order": {"agree": 1, "disagree": 0}, "mean_difference": 0.215, "mean_absolute_difference_as_percent_of_the_mean_size": 12.3, "mean_absolute_difference_in_changes_between_members_as_percent_of_their_mean_size": 2.8}}}, {"quantity": "the largest rise on the whole way from the reactants to the products, any desorption included, in eV", "methods_and_checks": ["Plane-wave PAW DFT on slabs in VASP 6.6.1, with no zero-point terms. A learned potential proposed the structures, r²SCAN+rVV10 converged them, and any other method is a single point on those. Where 17 saddles from the same search were set against experiments, mostly for small molecules on silicon and metals, r²SCAN+rVV10's energy from the gas was off by 0.38 eV on average (70% of their mean size), and too low in 16. Against seven measured activation energies of eliminations from silanes, halodisilanes and germanes in the gas, r²SCAN+rVV10 with zero-point terms was off by 0.18 eV on average (8%), and missed our mark on the changes between like reactions (0.28 eV off, or about 100% of their mean size). On those molecules ωB97M-V (7%) and CCSD(T) (5%) met our marks. The highest step of one atom's removal didn't predict the measured activation energies of eight whole etches of Si and SiO₂, and missed our mark. Three of those, all by halogens or their atoms, had a stage for which no path to a stable product was found, and the other five were off by 0.8 eV on average (about 80%). These checks, and any counts of repeated searches, are from calculations in our DFT code, another code. The quickest 26 of 28 steps that were searched afresh in both codes had the same sort of outcome, though in one a search found only a part of the path. Their r²SCAN+rVV10 barriers and other energies differed by a mean 0.018 eV (under 2%), and by at most 0.05 eV but for two reaction energies (0.13 and 0.28 eV), whose searches probably found different products. The other 2 weren't compared. RPBE has no dispersion term, so can put a state that dispersion binds, as it does a large adsorbed molecule, far too high. The methods' agreement is therefore also counted without it. A value “on a cluster” is a hybrid's on the slab, corrected to the named method on a cluster that is cut from it, and so isn't independent of that hybrid's."], "members": [{"member": "Br", "r²SCAN+rVV10": 1.93, "HSE06-D3(BJ)": 2.03, "rev-vdW-DF2": 1.78, "RPBE": 2.21, "ωB97M-V on a cluster": 2.15}, {"member": "H", "r²SCAN+rVV10": 1.57, "HSE06-D3(BJ)": 1.67, "rev-vdW-DF2": 1.45, "RPBE": 1.84, "ωB97M-V on a cluster": 1.78}], "agreement": {"margin": 0.03, "all methods but RPBE and ωB97M-V on a cluster": {"on_each_member's_sign": {"agree": 2, "disagree": 0}, "on_each_pair's_order": {"agree": 1, "disagree": 0}}, "all methods": {"on_each_member's_sign": {"agree": 2, "disagree": 0}, "on_each_pair's_order": {"agree": 1, "disagree": 0}}, "HSE06-D3(BJ) against r²SCAN+rVV10": {"on_each_member's_sign": {"agree": 2, "disagree": 0}, "on_each_pair's_order": {"agree": 1, "disagree": 0}, "mean_difference": 0.1, "mean_absolute_difference_as_percent_of_the_mean_size": 5.7, "mean_absolute_difference_in_changes_between_members_as_percent_of_their_mean_size": 0.0}, "rev-vdW-DF2 against r²SCAN+rVV10": {"on_each_member's_sign": {"agree": 2, "disagree": 0}, "on_each_pair's_order": {"agree": 1, "disagree": 0}, "mean_difference": -0.135, "mean_absolute_difference_as_percent_of_the_mean_size": 7.7, "mean_absolute_difference_in_changes_between_members_as_percent_of_their_mean_size": 8.3}, "RPBE against r²SCAN+rVV10": {"on_each_member's_sign": {"agree": 2, "disagree": 0}, "on_each_pair's_order": {"agree": 1, "disagree": 0}, "mean_difference": 0.275, "mean_absolute_difference_as_percent_of_the_mean_size": 15.7, "mean_absolute_difference_in_changes_between_members_as_percent_of_their_mean_size": 2.8}, "ωB97M-V on a cluster against r²SCAN+rVV10": {"on_each_member's_sign": {"agree": 2, "disagree": 0}, "on_each_pair's_order": {"agree": 1, "disagree": 0}, "mean_difference": 0.215, "mean_absolute_difference_as_percent_of_the_mean_size": 12.3, "mean_absolute_difference_in_changes_between_members_as_percent_of_their_mean_size": 2.8}}}, {"quantity": "the saddle's energy from the gas, in eV", "methods_and_checks": ["Plane-wave PAW DFT on slabs in VASP 6.6.1, with no zero-point terms. A learned potential proposed the structures, r²SCAN+rVV10 converged them, and any other method is a single point on those. Where 17 saddles from the same search were set against experiments, mostly for small molecules on silicon and metals, r²SCAN+rVV10's energy from the gas was off by 0.38 eV on average (70% of their mean size), and too low in 16. Against seven measured activation energies of eliminations from silanes, halodisilanes and germanes in the gas, r²SCAN+rVV10 with zero-point terms was off by 0.18 eV on average (8%), and missed our mark on the changes between like reactions (0.28 eV off, or about 100% of their mean size). On those molecules ωB97M-V (7%) and CCSD(T) (5%) met our marks. The highest step of one atom's removal didn't predict the measured activation energies of eight whole etches of Si and SiO₂, and missed our mark. Three of those, all by halogens or their atoms, had a stage for which no path to a stable product was found, and the other five were off by 0.8 eV on average (about 80%). These checks, and any counts of repeated searches, are from calculations in our DFT code, another code. The quickest 26 of 28 steps that were searched afresh in both codes had the same sort of outcome, though in one a search found only a part of the path. Their r²SCAN+rVV10 barriers and other energies differed by a mean 0.018 eV (under 2%), and by at most 0.05 eV but for two reaction energies (0.13 and 0.28 eV), whose searches probably found different products. The other 2 weren't compared. RPBE has no dispersion term, so can put a state that dispersion binds, as it does a large adsorbed molecule, far too high. The methods' agreement is therefore also counted without it. A value “on a cluster” is a hybrid's on the slab, corrected to the named method on a cluster that is cut from it, and so isn't independent of that hybrid's."], "members": [{"member": "Br", "r²SCAN+rVV10": 1.71, "HSE06-D3(BJ)": 1.74, "rev-vdW-DF2": 1.54, "RPBE": 2.22, "ωB97M-V on a cluster": 1.92}, {"member": "H", "r²SCAN+rVV10": 1.42, "HSE06-D3(BJ)": 1.46, "rev-vdW-DF2": 1.29, "RPBE": 1.84, "ωB97M-V on a cluster": 1.63}], "agreement": {"margin": 0.03, "all methods but RPBE and ωB97M-V on a cluster": {"on_each_member's_sign": {"agree": 2, "disagree": 0}, "on_each_pair's_order": {"agree": 1, "disagree": 0}}, "all methods": {"on_each_member's_sign": {"agree": 2, "disagree": 0}, "on_each_pair's_order": {"agree": 1, "disagree": 0}}, "HSE06-D3(BJ) against r²SCAN+rVV10": {"on_each_member's_sign": {"agree": 2, "disagree": 0}, "on_each_pair's_order": {"agree": 1, "disagree": 0}, "mean_difference": 0.035, "mean_absolute_difference_as_percent_of_the_mean_size": 2.2, "mean_absolute_difference_in_changes_between_members_as_percent_of_their_mean_size": 3.4}, "rev-vdW-DF2 against r²SCAN+rVV10": {"on_each_member's_sign": {"agree": 2, "disagree": 0}, "on_each_pair's_order": {"agree": 1, "disagree": 0}, "mean_difference": -0.15, "mean_absolute_difference_as_percent_of_the_mean_size": 9.6, "mean_absolute_difference_in_changes_between_members_as_percent_of_their_mean_size": 13.8}, "RPBE against r²SCAN+rVV10": {"on_each_member's_sign": {"agree": 2, "disagree": 0}, "on_each_pair's_order": {"agree": 1, "disagree": 0}, "mean_difference": 0.465, "mean_absolute_difference_as_percent_of_the_mean_size": 29.7, "mean_absolute_difference_in_changes_between_members_as_percent_of_their_mean_size": 31.0}, "ωB97M-V on a cluster against r²SCAN+rVV10": {"on_each_member's_sign": {"agree": 2, "disagree": 0}, "on_each_pair's_order": {"agree": 1, "disagree": 0}, "mean_difference": 0.21, "mean_absolute_difference_as_percent_of_the_mean_size": 13.4, "mean_absolute_difference_in_changes_between_members_as_percent_of_their_mean_size": 0.0}}}, {"quantity": "the adsorption energy, in eV", "methods_and_checks": ["Plane-wave PAW DFT on slabs in VASP 6.6.1, with no zero-point terms. A learned potential proposed the structures, r²SCAN+rVV10 converged them, and any other method is a single point on those. Where 17 saddles from the same search were set against experiments, mostly for small molecules on silicon and metals, r²SCAN+rVV10's energy from the gas was off by 0.38 eV on average (70% of their mean size), and too low in 16. Against seven measured activation energies of eliminations from silanes, halodisilanes and germanes in the gas, r²SCAN+rVV10 with zero-point terms was off by 0.18 eV on average (8%), and missed our mark on the changes between like reactions (0.28 eV off, or about 100% of their mean size). On those molecules ωB97M-V (7%) and CCSD(T) (5%) met our marks. The highest step of one atom's removal didn't predict the measured activation energies of eight whole etches of Si and SiO₂, and missed our mark. Three of those, all by halogens or their atoms, had a stage for which no path to a stable product was found, and the other five were off by 0.8 eV on average (about 80%). These checks, and any counts of repeated searches, are from calculations in our DFT code, another code. The quickest 26 of 28 steps that were searched afresh in both codes had the same sort of outcome, though in one a search found only a part of the path. Their r²SCAN+rVV10 barriers and other energies differed by a mean 0.018 eV (under 2%), and by at most 0.05 eV but for two reaction energies (0.13 and 0.28 eV), whose searches probably found different products. The other 2 weren't compared. RPBE has no dispersion term, so can put a state that dispersion binds, as it does a large adsorbed molecule, far too high. The methods' agreement is therefore also counted without it. A value “on a cluster” is a hybrid's on the slab, corrected to the named method on a cluster that is cut from it, and so isn't independent of that hybrid's."], "members": [{"member": "Br", "r²SCAN+rVV10": -0.23, "HSE06-D3(BJ)": -0.29, "rev-vdW-DF2": -0.24, "RPBE": 0.01, "ωB97M-V on a cluster": -0.23}, {"member": "H", "r²SCAN+rVV10": -0.15, "HSE06-D3(BJ)": -0.22, "rev-vdW-DF2": -0.16, "RPBE": 0.05, "ωB97M-V on a cluster": -0.15}], "agreement": {"margin": 0.03, "all methods but RPBE and ωB97M-V on a cluster": {"on_each_member's_sign": {"agree": 2, "disagree": 0}, "on_each_pair's_order": {"agree": 1, "disagree": 0}}, "all methods": {"on_each_member's_sign": {"agree": 0, "disagree": 1, "too_close_to_tell": 1}, "on_each_pair's_order": {"agree": 1, "disagree": 0}}, "HSE06-D3(BJ) against r²SCAN+rVV10": {"on_each_member's_sign": {"agree": 2, "disagree": 0}, "on_each_pair's_order": {"agree": 1, "disagree": 0}, "mean_difference": -0.065, "mean_absolute_difference_as_percent_of_the_mean_size": 34.2, "mean_absolute_difference_in_changes_between_members_as_percent_of_their_mean_size": 12.5}, "rev-vdW-DF2 against r²SCAN+rVV10": {"on_each_member's_sign": {"agree": 2, "disagree": 0}, "on_each_pair's_order": {"agree": 1, "disagree": 0}, "mean_difference": -0.01, "mean_absolute_difference_as_percent_of_the_mean_size": 5.3, "mean_absolute_difference_in_changes_between_members_as_percent_of_their_mean_size": 0.0}, "RPBE against r²SCAN+rVV10": {"on_each_member's_sign": {"agree": 0, "disagree": 1, "too_close_to_tell": 1}, "on_each_pair's_order": {"agree": 1, "disagree": 0}, "mean_difference": 0.22, "mean_absolute_difference_as_percent_of_the_mean_size": 115.8, "mean_absolute_difference_in_changes_between_members_as_percent_of_their_mean_size": 50.0}, "ωB97M-V on a cluster against r²SCAN+rVV10": {"on_each_member's_sign": {"agree": 2, "disagree": 0}, "on_each_pair's_order": {"agree": 1, "disagree": 0}, "mean_difference": 0.0, "mean_absolute_difference_as_percent_of_the_mean_size": 0.0, "mean_absolute_difference_in_changes_between_members_as_percent_of_their_mean_size": 0.0}}}, {"quantity": "the reaction energy, in eV", "methods_and_checks": ["Plane-wave PAW DFT on slabs in VASP 6.6.1, with no zero-point terms. A learned potential proposed the structures, r²SCAN+rVV10 converged them, and any other method is a single point on those. Where 17 saddles from the same search were set against experiments, mostly for small molecules on silicon and metals, r²SCAN+rVV10's energy from the gas was off by 0.38 eV on average (70% of their mean size), and too low in 16. Against seven measured activation energies of eliminations from silanes, halodisilanes and germanes in the gas, r²SCAN+rVV10 with zero-point terms was off by 0.18 eV on average (8%), and missed our mark on the changes between like reactions (0.28 eV off, or about 100% of their mean size). On those molecules ωB97M-V (7%) and CCSD(T) (5%) met our marks. The highest step of one atom's removal didn't predict the measured activation energies of eight whole etches of Si and SiO₂, and missed our mark. Three of those, all by halogens or their atoms, had a stage for which no path to a stable product was found, and the other five were off by 0.8 eV on average (about 80%). These checks, and any counts of repeated searches, are from calculations in our DFT code, another code. The quickest 26 of 28 steps that were searched afresh in both codes had the same sort of outcome, though in one a search found only a part of the path. Their r²SCAN+rVV10 barriers and other energies differed by a mean 0.018 eV (under 2%), and by at most 0.05 eV but for two reaction energies (0.13 and 0.28 eV), whose searches probably found different products. The other 2 weren't compared. RPBE has no dispersion term, so can put a state that dispersion binds, as it does a large adsorbed molecule, far too high. The methods' agreement is therefore also counted without it. A value “on a cluster” is a hybrid's on the slab, corrected to the named method on a cluster that is cut from it, and so isn't independent of that hybrid's."], "members": [{"member": "Br", "r²SCAN+rVV10": 0.48, "HSE06-D3(BJ)": 0.45, "rev-vdW-DF2": 0.44, "RPBE": 1.07, "ωB97M-V on a cluster": 0.46}, {"member": "H", "r²SCAN+rVV10": 0.2, "HSE06-D3(BJ)": 0.17, "rev-vdW-DF2": 0.2, "RPBE": 0.73, "ωB97M-V on a cluster": 0.17}], "agreement": {"margin": 0.03, "all methods but RPBE and ωB97M-V on a cluster": {"on_each_member's_sign": {"agree": 2, "disagree": 0}, "on_each_pair's_order": {"agree": 1, "disagree": 0}}, "all methods": {"on_each_member's_sign": {"agree": 2, "disagree": 0}, "on_each_pair's_order": {"agree": 1, "disagree": 0}}, "HSE06-D3(BJ) against r²SCAN+rVV10": {"on_each_member's_sign": {"agree": 2, "disagree": 0}, "on_each_pair's_order": {"agree": 1, "disagree": 0}, "mean_difference": -0.03, "mean_absolute_difference_as_percent_of_the_mean_size": 8.8, "mean_absolute_difference_in_changes_between_members_as_percent_of_their_mean_size": 0.0}, "rev-vdW-DF2 against r²SCAN+rVV10": {"on_each_member's_sign": {"agree": 2, "disagree": 0}, "on_each_pair's_order": {"agree": 1, "disagree": 0}, "mean_difference": -0.02, "mean_absolute_difference_as_percent_of_the_mean_size": 5.9, "mean_absolute_difference_in_changes_between_members_as_percent_of_their_mean_size": 14.3}, "RPBE against r²SCAN+rVV10": {"on_each_member's_sign": {"agree": 2, "disagree": 0}, "on_each_pair's_order": {"agree": 1, "disagree": 0}, "mean_difference": 0.56, "mean_absolute_difference_as_percent_of_the_mean_size": 164.7, "mean_absolute_difference_in_changes_between_members_as_percent_of_their_mean_size": 21.4}, "ωB97M-V on a cluster against r²SCAN+rVV10": {"on_each_member's_sign": {"agree": 2, "disagree": 0}, "on_each_pair's_order": {"agree": 1, "disagree": 0}, "mean_difference": -0.025, "mean_absolute_difference_as_percent_of_the_mean_size": 7.4, "mean_absolute_difference_in_changes_between_members_as_percent_of_their_mean_size": 3.6}}}]}